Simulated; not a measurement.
{"formula": "Ag2Mo2O7", "space_group": "P-1", "property": "relaxed structure and ground state", "method": {"name": "BLYP", "program": "dft", "in_general": "The crystal is relaxed with density functional theory in a plane-wave PAW code, using BLYP, a GGA functional, with spin. DFT starts from a learned potential's guess (PET-MAD or PET-OMat) where that lies near the starting structure, and from the starting structure too where the guess goes far. A few collinear magnetic orders are tried wherever a moment survives, and the relaxation keeps the starting symmetry unless such an order lowers it. All this is at 0 K, for perfectly ordered crystals, without zero-point energy, spin–orbit coupling, a Hubbard U or long-range dispersion forces."}, "structure": {"cell": {"a": 6.152, "b": 8.248, "c": 7.798, "alpha": 115.42, "beta": 91.13, "gamma": 101.52}, "sites": [["Ag", "2i", 0.3427, 0.2488, 0.2389], ["Ag", "2i", 0.1561, 0.7464, 0.5332], ["Mo", "2i", 0.1676, 0.6913, -0.0038], ["Mo", "2i", 0.3695, 0.298, 0.7575], ["O", "2i", 0.1039, 0.3777, 0.9071], ["O", "2i", 0.0557, 0.6568, 0.7692], ["O", "2i", 0.2725, 0.0694, 0.716], ["O", "2i", 0.2701, 0.3066, 0.5479], ["O", "2i", 0.3315, 0.6837, 0.2645], ["O", "2i", 0.2409, 0.9299, 0.1233], ["O", "2i", 0.5481, 0.3791, 0.0702]], "relaxed_in": "BLYP", "starting_structure": "a measured one from the Crystallography Open Database", "before_relaxation": {"space_group": "P-1", "cell": {"a": 6.095, "b": 7.501, "c": 7.681, "alpha": 110.4, "beta": 93.3, "gamma": 113.5}, "sites": [["Ag", "2i", 0.2155, 0.2216, 0.2331], ["Ag", "2i", 0.2273, 0.7375, 0.5378], ["Mo", "2i", 0.2421, 0.7284, 0.0444], ["Mo", "2i", 0.3292, 0.3298, 0.7517], ["O", "2i", 0.0767, 0.3845, 0.8954], ["O", "2i", 0.1474, 0.7607, 0.8422], ["O", "2i", 0.1593, 0.0566, 0.6684], ["O", "2i", 0.2477, 0.4015, 0.5714], ["O", "2i", 0.3591, 0.6328, 0.2653], ["O", "2i", 0.3736, 0.9849, 0.2223], ["O", "2i", 0.4912, 0.3297, 0.03]]}}, "values": {"volume_Å3_per_atom": 15.81, "density_g_per_cm3": 4.96, "formation_energy_eV_per_atom": -1.607, "band_gap_eV": 1.94, "least_direct_gap_eV": 1.96, "magnetic_order": "none"}, "measured": ["The calculation began from the structure of COD 4027813 (Journal of the Chemical Society. Dalton Transactions, Inorganic Chemistry, page 1316, 1976)."], "notes_on_the_results": {"notes": ["Relaxed Ag₂Mo₂O₇: space group P-1, 22 atoms in the primitive cell, 15.81 Å³ per atom, 4.96 g/cm³", "Neighbours: Ag1 has 4 O (3 at 2.28 to 2.33 and 1 at 2.72 Å) [AgO₄, with angles of 81 to 142°]. Ag2 has 4 O at 2.28 to 2.59 Å [AgO₄, with angles of 85 to 146°]. Mo1 has 6 O (4 at 1.74 to 1.96 and 2 at 2.32 to 2.34 Å) [MoO₆ octahedron, uneven bonds, angles 72 to 104°]. Mo2 has 6 O (3 at 1.74 to 1.83, 1 at 2.08 and 2 at 2.35 to 2.41 Å) [MoO₆ octahedron, uneven bonds, angles 71 to 105°]. O1 has 3 Mo (1 at 1.93, 1 at 2.08 and 1 at 2.32 Å). O2 has 1 Mo at 1.77 Å and 2 Ag at 2.31 and 2.72 Å. O3 and O6 have 1 Mo at 1.74 Å and 1 Ag at 2.33 to 2.36 Å (Mo–O–Ag 157 to 170°). O4 has 1 Mo at 1.77 Å and 2 Ag at 2.32 and 2.59 Å. O5 has 2 Mo at 1.83 and 2.34 Å and 1 Ag at 2.28 Å. O7 has 3 Mo (1 at 1.96, 1 at 2.35 and 1 at 2.41 Å) and 1 Ag at 2.28 Å. The shortest Mo–Mo distance is 3.37 Å, Ag–Ag 3.51 Å and Ag–Mo 3.62 Å.", "DFT ends in this structure both from the starting structure and from a learned potential's guess.", "Formation energy: −1.607 eV per atom, from fcc Ag (space group Fm-3m), bcc Mo (space group Im-3m) and O₂ molecules.", "Magnetism: no moments survive from a start with parallel spins.", "Band gap (BLYP): 1.94 eV, indirect, from a point near k = (−0.56, 0.16, 0.35) to a point near k = (0.41, −0.23, 0.51). At their nearest, the two edges' k-points lie 0.25 Å⁻¹ apart. The least direct gap is 1.96 eV, at the zone-boundary point k = (0.5, 0, −0.5). Here k is in the reciprocal axes of the conventional cell."]}, "run_times": {"this_calculation": ["The learned potential PET-MAD, first guess at the structure, which DFT may not use (22 atoms): 15 s on 4 vCPUs (AMD EPYC).", "BLYP single point, 2 runs (22 atoms, 36 k-points, spin-polarised): 26 s each on 4 vCPUs (AMD EPYC).", "BLYP single point (22 atoms, 120 k-points): 9 s on 16 vCPUs (AMD EPYC).", "BLYP relaxation, 4 runs (22 atoms): from 9 s (24 k-points, 2 steps) to 20 s (24 k-points, 12 steps) on 16 vCPUs (Intel Xeon), summing to 58 s.", "BLYP single point with band energies, 2 runs (22 atoms, 36 k-points): 9 s (bands at 70 k-points) and 13 s (bands at 146 k-points) on 16 vCPUs (AMD EPYC).", "BLYP single point with band energies (22 atoms, 36 k-points, bands at 15 k-points): 12 s on 4 vCPUs (AMD EPYC).", "Together these used 29 vCPU-minutes."]}}